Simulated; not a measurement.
{"formula": "Lu3Ga5O12", "space_group": "Ia-3d", "property": "point defect", "of": {"defect": "Lu on Ga's site", "site": ["Ga", "16a", 0, 0, 0]}, "method": {"name": "r²SCAN supercell at one k-point, searched from several starting structures in PBEsol, corrected for its size, and set against HSE06's band edges", "program": "VASP 6.6.1, with our DFT code for the band edges and the permittivity, and pydefect 0.10.1 for the correction"}, "notes": ["O₂ is taken as no richer than at 1000 K and 1 bar, and all else is at 0 K.", "An electron that might trap itself beside it wasn't sought. Only the nearest neighbours are listed, so longer bonds may be left out. HSE06 often makes so wide a gap too narrow, by a few tenths of an eV or, in the widest, by over 2 eV, so levels may lie further from one edge or both than is given, and one just inside the true gap may be missed. The edges' error also passes into the formation energies of charged states, and of those with a shallow or localised carrier.", "The remaining notes are on the crystal's structure and ground state.", "The gap in r²SCAN is typically 20 to 30% too narrow, by our tests."], "caution": "Some of these results are doubtful; see the notes after them.", "structure": {"cell": {"a": 12.172}, "sites": [["Lu", "24c", 0.125, 0, 0.25], ["Ga", "16a", 0, 0, 0], ["Ga", "24d", 0.375, 0, 0.25], ["O", "96h", 0.0266, 0.0569, 0.6505]], "relaxed_in": "r²SCAN", "starting_structure": "a calculated one from the Materials Project"}, "values": {"host_band_gap_eV": 5.2, "stable_charges": [0], "further_charges_may_be_stable": true, "transition_levels": [], "formation_energy_with_fermi_level_at_valence_band_top_eV": {"0": 0.69}, "formation_energy_with_fermi_level_in_mid_gap_eV": 0.69, "growth_for_these_energies": {"favours_the_defect": "most", "chemical_potentials_from_elements_at_0_K_eV": {"Lu": -4.28, "Ga": 0.0}, "in_equilibrium_with": ["solid Lu₂O₃ from the Materials Project"]}, "opposite_growth": {"chemical_potentials_from_elements_at_0_K_eV": {"Lu": -4.86, "Ga": -0.18}, "in_equilibrium_with": ["solid Ga₂O₃ from the Materials Project"], "adds_to_formation_energy_eV": 0.4}}, "ground_state": {"method": "r²SCAN", "program": "our DFT code", "energy_above_hull_meV_per_atom": 0, "magnetic_order": "none"}, "notes_on_the_results": {"notes": ["Charges from +2 to −2 were calculated, in a supercell of 80 atoms whose images lie 10.5 Å apart. There, at one mean-value k-point, away from Γ, VASP relaxed 16 defect structures with PBEsol, and then, with r²SCAN, the best at each charge that the defect held. A relaxation stops, often at its first step in the second functional, once it is predicted to gain under 4 meV more in the first or 8 meV in the second, and that gain is counted. One that runs out of steps may have up to 50 meV left. The size correction (after Kumagai and Oba) uses a static permittivity of 13.2. Of two sites it is on the one that is lowest at a charge of 0, by 1.11 eV in PBEsol. Its other charges were started only there, and on another site its levels may differ.", "Aligned by the mean electrostatic potential, HSE06's valence-band top lies 0.84 eV below r²SCAN's, and its conduction-band bottom 0.33 eV above r²SCAN's, whose gap is 4.04 eV with the supercell's settings. Unless it is said below, a deep level stays put while those edges move, so its depth changes by that edge's shift.", "At a charge of 0, it has 6 O at 2.17 Å, where Ga had 6 O at 1.99 Å. At a charge of +1 the defect has the localised hole. 66% of its orbital is on one Lu, with 21% in all on two O nearby. The Lu's 6 bonds to O, of 2.17 Å, shorten by between 0.05 and 0.10 Å.", "The following capture's numbers are only for information, and aren't settled, since the energy of one of its two charges isn't. At a charge of +1 the defect can capture an electron from the conduction-band bottom, which frees 4.46 eV. The atoms then move, by 1.3 amu^½ Å in mass-weighted distance, and give 0.78 eV to phonons, so the emission peaks at 3.68 eV. Of that relaxation, 0.37 eV is the correction for the cell's size, mostly for the ions' polarisation beyond it. The motion and its forces are only those within the cell. By the forces that set off that motion, the phonons' mean energy is 78 meV, and so the Huang–Rhys factor is 10.0. That makes the band 0.58 eV wide at half its height in the cold, and 0.61 eV at 300 K. The two states' parabolas cross 4.3 eV up, which is the classical barrier to capture without light. Any error in HSE06's gap passes into these energies.", "At a charge of +1 the hole settles on Lu, whose 4f levels r²SCAN puts too high, so that charge's energy and levels aren't settled. Whether a charge more positive than 0 is stable isn't known, since that turns on an energy that this method can't give.", "These numbers aren't settled, and are only for information. With the Fermi level at the valence-band top, the formation energy came out at 1.92 eV at a charge of +2 and −0.06 eV at +1. A localised carrier's energy is from an orbital of the distorted cell without it, and moves with its band edge from r²SCAN to HSE06. Counted from the valence-band top, the runs put the level (+1/0) at 0.75 eV."], "on_the_method": {"known_error": "This sort of defect wasn't checked systematically, but donors' levels deeper than 0.1 eV were 0.4 eV from measured ones on average, and anion vacancies' 0.6 eV; formation energies were 0.5 eV off for Schottky and Frenkel pairs, nearly all in halides, and a like calculation of neutral oxygen vacancies was 0.8 eV off."}}, "run_times": {"this_property": ["Our DFT code, r²SCAN single point (80 atoms, 3×3×3 k-mesh): 17 s on 16 vCPUs (AMD EPYC).", "Our DFT code, HSE06 single point (80 atoms, 2×2×2 k-mesh): 3.9 min on 32 vCPUs (AMD EPYC).", "Our DFT code, r²SCAN single point with band energies (80 atoms, 3×3×3 k-mesh, bands at 4 k-points): 20 s on 16 vCPUs (AMD EPYC).", "Our DFT code, r²SCAN DFPT Γ-point phonons, permittivity and Born charges with their ground state (80 atoms, 3×3×3 k-mesh, further k-points of its own for the field's response): 8.7 min on 16 vCPUs (AMD EPYC).", "pydefect, finite-size charge corrections, 20 runs: 2 to 3 s each on 4 vCPUs (AMD EPYC), summing to 43 s.", "Its runs, timed or not, include those on the perfect crystal, and any on an element, but not those behind its hull of competing phases."]}}